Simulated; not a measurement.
{"formula": "Ca2Pt6P", "space_group": "C2/m", "property": "plasma frequency and Fermi velocity", "method": {"name": "r²SCAN", "program": "The DFT code and BoltzTraP2 26.3.1", "known_error": "In our tests on 28 metals, its plasma frequencies missed the measured ones by 13% in the median and were mostly too high, most of all in the magnets Fe and FeSn, at 1.7 and 2.6 times the measured."}, "notes": ["BoltzTraP2 interpolated the bands from 398 irreducible k-points. The sums over the Fermi surface are at 300 K, without spin–orbit coupling. The plasma frequency is Drude's, unscreened. All electrons are taken to have one mean free path λ, which isn't calculated. Correlations that make electrons heavier are left out."], "values": {"plasma_frequency_eV": 4.1, "rms_fermi_velocity_1e5_m_per_s": 5.33, "resistivity_times_mean_free_path_1e-16_ohm_m2": 16.3, "lowest_plasma_frequency_eV": 3.55, "highest_plasma_frequency_eV": 4.85, "resistivity_times_mean_free_path_along_best_axis_1e-16_ohm_m2": 11.7, "resistivity_times_mean_free_path_along_worst_axis_1e-16_ohm_m2": 21.4}, "structure": {"cell": {"a": 9.698, "b": 5.589, "c": 5.993, "beta": 105.12}, "sites": [["Ca", "4i", 0.3608, 0, 0.1548], ["Pt", "4i", 0.1175, 0, 0.7031], ["Pt", "8j", 0.1372, 0.2535, 0.3008], ["P", "2a", 0, 0, 0]], "relaxed_in": "r²SCAN", "starting_structure": "a calculated one from the Alexandria database"}, "ground_state": {"method": "r²SCAN", "program": "dft", "energy_above_hull_meV_per_atom": 61, "magnetic_order": "none"}, "notes_on_the_results": {"notes": ["The plasma frequency is 4.85 eV at 14° from [101], 3.78 at 13° from [10−1] and 3.55 along b, with a root mean square of 4.10. On their own k-mesh, these sums have 0.39 states per eV and atom at the Fermi level.", "The resistivity times λ is 11.7 × 10⁻¹⁶ Ω m² at 15° from [101], 19.5 at 12° from [10−1] and 21.4 along b, with a harmonic mean of 16.3."]}, "run_times": {"this_property": ["r²SCAN single point with band energies, 3 runs (9 atoms, 294 k-points): from 10 s (bands at 138 k-points) to 14 s (bands at 320 k-points) on 16 vCPUs (AMD EPYC), summing to 37 s.", "BoltzTraP2, band interpolation and Boltzmann transport, 2 runs (9 atoms, 5 bands): 5 s (138 irreducible k-points) and 5 s (398 irreducible k-points) on 4 vCPUs (Intel Xeon).", "Together these used 11 vCPU-minutes."]}}